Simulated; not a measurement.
{"formula": "Cs2Cu2TiSe4", "space_group": "P4_2/mcm", "property": "large polarons", "method": {"name": "r²SCAN+rVV10, by Fröhlich's model and Feynman's solution of it, from the band masses, the Born charges and the vibrations at Γ, with the response to a field in r²SCAN", "program": "dft", "known_error": "In our tests on six simple semiconductors and halides, the electrons' coupling lay within 20% of the value that follows from measurements in five (listed by Devreese, arXiv:cond-mat/0004497) and was half of it in CuCl (whose measured phonon we took from memory), and holes, edges of d or f bands and compounds of Pb, Bi or Po weren't tested."}, "notes": ["Spin–orbit coupling is left out. Where an edge is made of the levels of Se, other than s levels, it can change that carrier's mass severalfold, and the other values change with the mass.", "Masses are in electron masses, at the polar phonons' energy from each band edge, and α is the Fröhlich coupling. The model leaves out short-range forces, which can trap a carrier whatever its α.", "The remaining notes are on the crystal's structure and ground state.", "r²SCAN+rVV10 puts Cu's and Ag's filled d levels too high, so such a compound's gap is typically 0.6 to 1.1 eV too narrow, and can close."], "values": {"electron_frohlich_coupling": 1.6, "electron_polaron_binding_meV": 25, "electron_polaron_mass_m_e": 1.1, "hole_frohlich_coupling": 1.91, "hole_polaron_binding_meV": 30, "hole_polaron_mass_m_e": 1.6, "mean_longitudinal_polar_phonon_meV": 15}, "structure": {"cell": {"a": 5.815, "c": 14.292}, "sites": [["Cs", "4i", 0.2592, 0.2592, 0], ["Cu", "4e", 0, 0.5, 0.25], ["Ti", "2b", 0, 0, 0.25], ["Se", "8o", 0.242, 0.242, 0.3439]], "relaxed_in": "r²SCAN+rVV10", "starting_structure": "a measured one from the Crystallography Open Database"}, "ground_state": {"method": "r²SCAN+rVV10", "program": "dft", "energy_above_hull_meV_per_atom": 0, "magnetic_order": "none"}, "notes_on_the_results": {"notes": ["ε∞ is 5.61 and ε₀ is 7.99, and 1/ε∞ − 1/ε₀, as a mean over directions, is 0.0539. The longitudinal polar modes that screen most lie between 9 and 44 meV. One mean stands for them only roughly.", "Electrons, at Γ: the conductivity mass is 0.85, and α uses ⟨√m⟩² = 0.87. Summed over the polar modes, α is 1.60, and with a mean phonon of 15 meV the length √(ħ/2mω) is 17.0 Å. The polaron is bound by 24.7 meV, and its mass is 1.1.", "Holes, at M: the conductivity mass is 1.1, and α uses ⟨√m⟩² = 1.2. Summed over the polar modes, α is 1.91, and with a mean phonon of 15 meV the length √(ħ/2mω) is 14.5 Å. The polaron is bound by 29.6 meV, and its mass is 1.6. With the band's anisotropy, the coupling is taken to add to the polaron's mass as α = 2.12 would in a round band. By direction and band, the masses run from about 0.75 to 3.2 or more, so one mass stands for them only roughly. Another valley at X, 0.08 eV further from the gap, is left out."]}, "run_times": {"this_property": ["r²SCAN+rVV10 finite-difference Γ-point phonons with their ground state (18 atoms, 32 k-points): 46 s on 16 vCPUs (AMD EPYC).", "r²SCAN DFPT permittivity and Born charges with their ground state (18 atoms, 32 k-points, further k-points of its own for the field's response): 49 s on 16 vCPUs (AMD EPYC).", "r²SCAN+rVV10 single point with band energies, 2 runs (18 atoms, 18 k-points, bands at 49 k-points): 10 to 28 s each on 16 vCPUs.", "r²SCAN+rVV10 single point with band energies, 3 runs (18 atoms, 18 k-points): from 23 s (bands at 14 k-points) to 25 s (bands at 11 k-points) on 4 vCPUs (Intel Xeon), summing to 71 s.", "Together these used 40 vCPU-minutes."]}}